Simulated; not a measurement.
{"series": "A film of polar (Pca2₁) HfO₂ (111), 6 cation planes thick, at the polar bulk's lattice, between Ru(0001) electrodes", "what_changes": "the amount of O at the top face", "about": "These values are gathered from the members' own records, and the series may have further members that aren't given here. A pair of members is compared in the methods that have both. The methods disagree on it if two put it in opposite orders, each by more than any stated margin, and it's otherwise too close to tell if one is within that margin. Signs are counted likewise. A percentage is null where the mean size is within the margin. Agreement between methods doesn't show that they're right.", "quantities": [{"quantity": "the electron barrier at the top electrode, with the polarisation pointing towards it, with HSE06's band edges, in eV", "methods_and_checks": ["Each is a shorted, periodic stack at 0 K, relaxed in r²SCAN+rVV10 in VASP from one domain, with interfaces that the learned potential PET-MAD proposed. The other methods are single points on that structure. The electrodes are strained onto the film, by amounts and in cells that can differ between members. An alloy is one ordered arrangement. A stack with an electrode of pure Fe, Co or Ni has collinear spin, and any other has no spin, even if it's magnetic. A barrier is the distance from the Fermi level to the film's band edge, extrapolated to its outermost cations along the straight line of the electrostatic potential at its middle's atoms, whose slope is the field. In a polar (001) fluorite that line is fitted with a tail from each face, which falls to 31% a plane, so its field is the one that the middle would have without the faces' distortions. The values with HSE06's edges are r²SCAN+rVV10's, moved by HSE06's shift of the edge in the film's bulk, so for one bulk their changes are r²SCAN+rVV10's own. These ideal interfaces miss our marks against measured ones, which are rough, oxidised and full of defects. Our 52 barriers with HSE06's edges are a mean of 0.6 eV (28%) off, counting three that we couldn't calculate as wholly wrong, and their changes between electrodes 0.47 eV (94%), with 71% of signs right. In GaN the Fermi level always came out too near the valence band, by up to 1.2 eV. In our own tests, HSE06 in the whole stack differed from its edges alone by a mean of 0.15 eV, and by up to 0.7 (25%). An electrode twice as thick moved two stacks' barriers by up to 0.07 eV (3%), and Quantum ESPRESSO matched VASP's PBEsol barriers to a mean of 0.01 eV (under 1%). Faces of nearly the same energy can have very different barriers, and the search can miss a lower one. Between HfO₂, Hf₀.₅Zr₀.₅O₂ and ZrO₂ on one electrode, beyond the usual shift between those films, 30% of the barriers differed by over 0.25 eV (14% of their mean), and the worst by 2.5 eV, which can reverse the change on switching. So such a difference may come from the face that was found, and not from the film or electrode."], "members": [{"member": "1 O removed for each outermost cation", "HSE06's edges on r²SCAN+rVV10's line-up": 2.01}, {"member": "1/2 O removed for each outermost cation", "HSE06's edges on r²SCAN+rVV10's line-up": 2.26}, {"member": "no change", "HSE06's edges on r²SCAN+rVV10's line-up": 2.75}, {"member": "1/2 O added for each outermost cation", "HSE06's edges on r²SCAN+rVV10's line-up": 3.21}, {"member": "1 O added for each outermost cation", "note": "The film is reconstructed at the face that the polarisation points away from, which can move a barrier by several tenths of an eV.", "HSE06's edges on r²SCAN+rVV10's line-up": 3.45}]}, {"quantity": "the electron barrier at the top electrode, with the polarisation pointing towards it, in eV", "methods_and_checks": ["Each is a shorted, periodic stack at 0 K, relaxed in r²SCAN+rVV10 in VASP from one domain, with interfaces that the learned potential PET-MAD proposed. The other methods are single points on that structure. The electrodes are strained onto the film, by amounts and in cells that can differ between members. An alloy is one ordered arrangement. A stack with an electrode of pure Fe, Co or Ni has collinear spin, and any other has no spin, even if it's magnetic. A barrier is the distance from the Fermi level to the film's band edge, extrapolated to its outermost cations along the straight line of the electrostatic potential at its middle's atoms, whose slope is the field. In a polar (001) fluorite that line is fitted with a tail from each face, which falls to 31% a plane, so its field is the one that the middle would have without the faces' distortions. These ideal interfaces miss our marks against measured ones, which are rough, oxidised and full of defects. Our 52 barriers with HSE06's edges are a mean of 0.6 eV (28%) off, counting three that we couldn't calculate as wholly wrong, and their changes between electrodes 0.47 eV (94%), with 71% of signs right. In GaN the Fermi level always came out too near the valence band, by up to 1.2 eV. In our own tests, HSE06 in the whole stack differed from its edges alone by a mean of 0.15 eV, and by up to 0.7 (25%). An electrode twice as thick moved two stacks' barriers by up to 0.07 eV (3%), and Quantum ESPRESSO matched VASP's PBEsol barriers to a mean of 0.01 eV (under 1%). Faces of nearly the same energy can have very different barriers, and the search can miss a lower one. Between HfO₂, Hf₀.₅Zr₀.₅O₂ and ZrO₂ on one electrode, beyond the usual shift between those films, 30% of the barriers differed by over 0.25 eV (14% of their mean), and the worst by 2.5 eV, which can reverse the change on switching. So such a difference may come from the face that was found, and not from the film or electrode."], "members": [{"member": "1 O removed for each outermost cation", "r²SCAN+rVV10": 1.59, "PBEsol": 1.38, "LDA": 1.31, "RPBE": 1.49, "TASK": 1.96}, {"member": "1/2 O removed for each outermost cation", "r²SCAN+rVV10": 1.84, "PBEsol": 1.58, "LDA": 1.5, "RPBE": 1.71, "TASK": 2.31}, {"member": "no change", "r²SCAN+rVV10": 2.32, "PBEsol": 2.0, "LDA": 1.93, "RPBE": 2.14, "TASK": 2.84}, {"member": "1/2 O added for each outermost cation", "r²SCAN+rVV10": 2.79, "PBEsol": 2.44, "LDA": 2.35, "RPBE": 2.58, "TASK": 3.37}, {"member": "1 O added for each outermost cation", "note": "The film is reconstructed at the face that the polarisation points away from, which can move a barrier by several tenths of an eV.", "r²SCAN+rVV10": 3.03, "PBEsol": 2.65, "LDA": 2.56, "RPBE": 2.82, "TASK": 3.67}], "agreement": {"margin": 0.05, "all methods": {"on_each_member's_sign": {"agree": 5, "disagree": 0}, "on_each_pair's_order": {"agree": 10, "disagree": 0}}, "PBEsol against r²SCAN+rVV10": {"on_each_member's_sign": {"agree": 5, "disagree": 0}, "on_each_pair's_order": {"agree": 10, "disagree": 0}, "mean_difference": -0.304, "mean_absolute_difference_as_percent_of_the_mean_size": 13.1, "mean_absolute_difference_in_changes_between_members_as_percent_of_their_mean_size": 11.2}, "LDA against r²SCAN+rVV10": {"on_each_member's_sign": {"agree": 5, "disagree": 0}, "on_each_pair's_order": {"agree": 10, "disagree": 0}, "mean_difference": -0.384, "mean_absolute_difference_as_percent_of_the_mean_size": 16.6, "mean_absolute_difference_in_changes_between_members_as_percent_of_their_mean_size": 12.5}, "RPBE against r²SCAN+rVV10": {"on_each_member's_sign": {"agree": 5, "disagree": 0}, "on_each_pair's_order": {"agree": 10, "disagree": 0}, "mean_difference": -0.166, "mean_absolute_difference_as_percent_of_the_mean_size": 7.2, "mean_absolute_difference_in_changes_between_members_as_percent_of_their_mean_size": 7.8}, "TASK against r²SCAN+rVV10": {"on_each_member's_sign": {"agree": 5, "disagree": 0}, "on_each_pair's_order": {"agree": 10, "disagree": 0}, "mean_difference": 0.516, "mean_absolute_difference_as_percent_of_the_mean_size": 22.3, "mean_absolute_difference_in_changes_between_members_as_percent_of_their_mean_size": 17.0}}}, {"quantity": "the electron barrier at the top electrode, with the polarisation pointing away from it, with HSE06's band edges, in eV", "methods_and_checks": ["Each is a shorted, periodic stack at 0 K, relaxed in r²SCAN+rVV10 in VASP from one domain, with interfaces that the learned potential PET-MAD proposed. The other methods are single points on that structure. The electrodes are strained onto the film, by amounts and in cells that can differ between members. An alloy is one ordered arrangement. A stack with an electrode of pure Fe, Co or Ni has collinear spin, and any other has no spin, even if it's magnetic. A barrier is the distance from the Fermi level to the film's band edge, extrapolated to its outermost cations along the straight line of the electrostatic potential at its middle's atoms, whose slope is the field. In a polar (001) fluorite that line is fitted with a tail from each face, which falls to 31% a plane, so its field is the one that the middle would have without the faces' distortions. The values with HSE06's edges are r²SCAN+rVV10's, moved by HSE06's shift of the edge in the film's bulk, so for one bulk their changes are r²SCAN+rVV10's own. These ideal interfaces miss our marks against measured ones, which are rough, oxidised and full of defects. Our 52 barriers with HSE06's edges are a mean of 0.6 eV (28%) off, counting three that we couldn't calculate as wholly wrong, and their changes between electrodes 0.47 eV (94%), with 71% of signs right. In GaN the Fermi level always came out too near the valence band, by up to 1.2 eV. In our own tests, HSE06 in the whole stack differed from its edges alone by a mean of 0.15 eV, and by up to 0.7 (25%). An electrode twice as thick moved two stacks' barriers by up to 0.07 eV (3%), and Quantum ESPRESSO matched VASP's PBEsol barriers to a mean of 0.01 eV (under 1%). Faces of nearly the same energy can have very different barriers, and the search can miss a lower one. Between HfO₂, Hf₀.₅Zr₀.₅O₂ and ZrO₂ on one electrode, beyond the usual shift between those films, 30% of the barriers differed by over 0.25 eV (14% of their mean), and the worst by 2.5 eV, which can reverse the change on switching. So such a difference may come from the face that was found, and not from the film or electrode."], "members": [{"member": "1 O removed for each outermost cation", "HSE06's edges on r²SCAN+rVV10's line-up": 2.29}, {"member": "1/2 O removed for each outermost cation", "HSE06's edges on r²SCAN+rVV10's line-up": 2.36}, {"member": "no change", "HSE06's edges on r²SCAN+rVV10's line-up": 2.54}, {"member": "1/2 O added for each outermost cation", "HSE06's edges on r²SCAN+rVV10's line-up": 3.1}, {"member": "1 O added for each outermost cation", "note": "The film is reconstructed at the face that the polarisation points away from, which can move a barrier by several tenths of an eV.", "HSE06's edges on r²SCAN+rVV10's line-up": 3.43}]}, {"quantity": "the electron barrier at the top electrode, with the polarisation pointing away from it, in eV", "methods_and_checks": ["Each is a shorted, periodic stack at 0 K, relaxed in r²SCAN+rVV10 in VASP from one domain, with interfaces that the learned potential PET-MAD proposed. The other methods are single points on that structure. The electrodes are strained onto the film, by amounts and in cells that can differ between members. An alloy is one ordered arrangement. A stack with an electrode of pure Fe, Co or Ni has collinear spin, and any other has no spin, even if it's magnetic. A barrier is the distance from the Fermi level to the film's band edge, extrapolated to its outermost cations along the straight line of the electrostatic potential at its middle's atoms, whose slope is the field. In a polar (001) fluorite that line is fitted with a tail from each face, which falls to 31% a plane, so its field is the one that the middle would have without the faces' distortions. These ideal interfaces miss our marks against measured ones, which are rough, oxidised and full of defects. Our 52 barriers with HSE06's edges are a mean of 0.6 eV (28%) off, counting three that we couldn't calculate as wholly wrong, and their changes between electrodes 0.47 eV (94%), with 71% of signs right. In GaN the Fermi level always came out too near the valence band, by up to 1.2 eV. In our own tests, HSE06 in the whole stack differed from its edges alone by a mean of 0.15 eV, and by up to 0.7 (25%). An electrode twice as thick moved two stacks' barriers by up to 0.07 eV (3%), and Quantum ESPRESSO matched VASP's PBEsol barriers to a mean of 0.01 eV (under 1%). Faces of nearly the same energy can have very different barriers, and the search can miss a lower one. Between HfO₂, Hf₀.₅Zr₀.₅O₂ and ZrO₂ on one electrode, beyond the usual shift between those films, 30% of the barriers differed by over 0.25 eV (14% of their mean), and the worst by 2.5 eV, which can reverse the change on switching. So such a difference may come from the face that was found, and not from the film or electrode."], "members": [{"member": "1 O removed for each outermost cation", "r²SCAN+rVV10": 1.87, "PBEsol": 1.62, "LDA": 1.55, "RPBE": 1.74, "TASK": 2.3}, {"member": "1/2 O removed for each outermost cation", "r²SCAN+rVV10": 1.93, "PBEsol": 1.66, "LDA": 1.58, "RPBE": 1.78, "TASK": 2.41}, {"member": "no change", "r²SCAN+rVV10": 2.12, "PBEsol": 1.82, "LDA": 1.75, "RPBE": 1.96, "TASK": 2.61}, {"member": "1/2 O added for each outermost cation", "r²SCAN+rVV10": 2.68, "PBEsol": 2.32, "LDA": 2.24, "RPBE": 2.48, "TASK": 3.27}, {"member": "1 O added for each outermost cation", "note": "The film is reconstructed at the face that the polarisation points away from, which can move a barrier by several tenths of an eV.", "r²SCAN+rVV10": 3.0, "PBEsol": 2.57, "LDA": 2.5, "RPBE": 2.73, "TASK": 3.65}], "agreement": {"margin": 0.05, "all methods": {"on_each_member's_sign": {"agree": 5, "disagree": 0}, "on_each_pair's_order": {"agree": 9, "disagree": 0}}, "PBEsol against r²SCAN+rVV10": {"on_each_member's_sign": {"agree": 5, "disagree": 0}, "on_each_pair's_order": {"agree": 9, "disagree": 0}, "mean_difference": -0.322, "mean_absolute_difference_as_percent_of_the_mean_size": 13.9, "mean_absolute_difference_in_changes_between_members_as_percent_of_their_mean_size": 15.0}, "LDA against r²SCAN+rVV10": {"on_each_member's_sign": {"agree": 5, "disagree": 0}, "on_each_pair's_order": {"agree": 9, "disagree": 0}, "mean_difference": -0.396, "mean_absolute_difference_as_percent_of_the_mean_size": 17.1, "mean_absolute_difference_in_changes_between_members_as_percent_of_their_mean_size": 15.0}, "RPBE against r²SCAN+rVV10": {"on_each_member's_sign": {"agree": 5, "disagree": 0}, "on_each_pair's_order": {"agree": 9, "disagree": 0}, "mean_difference": -0.182, "mean_absolute_difference_as_percent_of_the_mean_size": 7.8, "mean_absolute_difference_in_changes_between_members_as_percent_of_their_mean_size": 11.0}, "TASK against r²SCAN+rVV10": {"on_each_member's_sign": {"agree": 5, "disagree": 0}, "on_each_pair's_order": {"agree": 10, "disagree": 0}, "mean_difference": 0.528, "mean_absolute_difference_as_percent_of_the_mean_size": 22.8, "mean_absolute_difference_in_changes_between_members_as_percent_of_their_mean_size": 18.3}}}, {"quantity": "the upward polarisation in the film's middle, as a share of the bulk's at the same strain, after relaxing from the upward state", "methods_and_checks": ["Each is a shorted, periodic stack at 0 K, relaxed in r²SCAN+rVV10 in VASP from one domain, with interfaces that the learned potential PET-MAD proposed. The other methods are single points on that structure. The electrodes are strained onto the film, by amounts and in cells that can differ between members. An alloy is one ordered arrangement. A stack with an electrode of pure Fe, Co or Ni has collinear spin, and any other has no spin, even if it's magnetic. The barriers' changes on switching also miss our mark. Eight are a mean of 0.7 eV (130%) from measured ones, which is worse than guessing no change. SrRuO₃'s screening length on BaTiO₃ is 2.1 and 3.4 times two measured ones. An electrode twice as thick moved two stacks' changes by 0.05 eV (14 and 10%). Faces of nearly the same energy can have very different barriers, and the search can miss a lower one. Between HfO₂, Hf₀.₅Zr₀.₅O₂ and ZrO₂ on one electrode, beyond the usual shift between those films, 30% of the barriers differed by over 0.25 eV (14% of their mean), and the worst by 2.5 eV, which can reverse the change on switching. So such a difference may come from the face that was found, and not from the film or electrode."], "members": [{"member": "1 O removed for each outermost cation", "r²SCAN+rVV10": 0.85}, {"member": "1/2 O removed for each outermost cation", "r²SCAN+rVV10": 0.93}, {"member": "no change", "r²SCAN+rVV10": 1.08}, {"member": "1/2 O added for each outermost cation", "r²SCAN+rVV10": 1.2}, {"member": "1 O added for each outermost cation", "note": "The film is reconstructed at the face that the polarisation points away from, which can move a barrier by several tenths of an eV.", "r²SCAN+rVV10": 1.24}]}, {"quantity": "the downward polarisation in the film's middle, as a share of the bulk's at the same strain, after relaxing from the downward state", "methods_and_checks": ["Each is a shorted, periodic stack at 0 K, relaxed in r²SCAN+rVV10 in VASP from one domain, with interfaces that the learned potential PET-MAD proposed. The other methods are single points on that structure. The electrodes are strained onto the film, by amounts and in cells that can differ between members. An alloy is one ordered arrangement. A stack with an electrode of pure Fe, Co or Ni has collinear spin, and any other has no spin, even if it's magnetic. The barriers' changes on switching also miss our mark. Eight are a mean of 0.7 eV (130%) from measured ones, which is worse than guessing no change. SrRuO₃'s screening length on BaTiO₃ is 2.1 and 3.4 times two measured ones. An electrode twice as thick moved two stacks' changes by 0.05 eV (14 and 10%). Faces of nearly the same energy can have very different barriers, and the search can miss a lower one. Between HfO₂, Hf₀.₅Zr₀.₅O₂ and ZrO₂ on one electrode, beyond the usual shift between those films, 30% of the barriers differed by over 0.25 eV (14% of their mean), and the worst by 2.5 eV, which can reverse the change on switching. So such a difference may come from the face that was found, and not from the film or electrode."], "members": [{"member": "1 O removed for each outermost cation", "r²SCAN+rVV10": 1.15}, {"member": "1/2 O removed for each outermost cation", "r²SCAN+rVV10": 1.12}, {"member": "1/2 O added for each outermost cation", "r²SCAN+rVV10": 0.89}, {"member": "1 O added for each outermost cation", "note": "The film is reconstructed at the face that the polarisation points away from, which can move a barrier by several tenths of an eV.", "r²SCAN+rVV10": 0.75}]}, {"quantity": "the top electrode's electron barrier with the polarisation pointing away from it, less that with it pointing towards it, in eV", "methods_and_checks": ["Each is a shorted, periodic stack at 0 K, relaxed in r²SCAN+rVV10 in VASP from one domain, with interfaces that the learned potential PET-MAD proposed. The other methods are single points on that structure. The electrodes are strained onto the film, by amounts and in cells that can differ between members. An alloy is one ordered arrangement. A stack with an electrode of pure Fe, Co or Ni has collinear spin, and any other has no spin, even if it's magnetic. A barrier is the distance from the Fermi level to the film's band edge, extrapolated to its outermost cations along the straight line of the electrostatic potential at its middle's atoms, whose slope is the field. In a polar (001) fluorite that line is fitted with a tail from each face, which falls to 31% a plane, so its field is the one that the middle would have without the faces' distortions. A cubic electrode on a perovskite starts from one registry in both polarities, and otherwise each polarity has its own lowest interfaces. A change in their bonding can outweigh the imperfect screening, and reverse the sign. The barriers' changes on switching also miss our mark. Eight are a mean of 0.7 eV (130%) from measured ones, which is worse than guessing no change. SrRuO₃'s screening length on BaTiO₃ is 2.1 and 3.4 times two measured ones. An electrode twice as thick moved two stacks' changes by 0.05 eV (14 and 10%). Faces of nearly the same energy can have very different barriers, and the search can miss a lower one. Between HfO₂, Hf₀.₅Zr₀.₅O₂ and ZrO₂ on one electrode, beyond the usual shift between those films, 30% of the barriers differed by over 0.25 eV (14% of their mean), and the worst by 2.5 eV, which can reverse the change on switching. So such a difference may come from the face that was found, and not from the film or electrode."], "members": [{"member": "1 O removed for each outermost cation", "r²SCAN+rVV10": 0.28, "PBEsol": 0.23, "LDA": 0.23, "RPBE": 0.25, "TASK": 0.35}, {"member": "1/2 O removed for each outermost cation", "r²SCAN+rVV10": 0.1, "PBEsol": 0.08, "LDA": 0.08, "RPBE": 0.08, "TASK": 0.1}, {"member": "no change", "r²SCAN+rVV10": -0.21, "PBEsol": -0.18, "LDA": -0.18, "RPBE": -0.19, "TASK": -0.22}, {"member": "1/2 O added for each outermost cation", "r²SCAN+rVV10": -0.11, "PBEsol": -0.11, "LDA": -0.11, "RPBE": -0.11, "TASK": -0.1}, {"member": "1 O added for each outermost cation", "note": "The film is reconstructed at the face that the polarisation points away from, which can move a barrier by several tenths of an eV."}]}, {"quantity": "the top electrode's effective screening length, in Å", "methods_and_checks": ["Each is a shorted, periodic stack at 0 K, relaxed in r²SCAN+rVV10 in VASP from one domain, with interfaces that the learned potential PET-MAD proposed. The other methods are single points on that structure. The electrodes are strained onto the film, by amounts and in cells that can differ between members. An alloy is one ordered arrangement. A stack with an electrode of pure Fe, Co or Ni has collinear spin, and any other has no spin, even if it's magnetic. A barrier is the distance from the Fermi level to the film's band edge, extrapolated to its outermost cations along the straight line of the electrostatic potential at its middle's atoms, whose slope is the field. In a polar (001) fluorite that line is fitted with a tail from each face, which falls to 31% a plane, so its field is the one that the middle would have without the faces' distortions. The effective screening length is ε₀ times the barrier's change on switching, over the displacement field's. A cubic electrode on a perovskite starts from one registry in both polarities, and otherwise each polarity has its own lowest interfaces. A change in their bonding can outweigh the imperfect screening, and reverse the sign. The barriers' changes on switching also miss our mark. Eight are a mean of 0.7 eV (130%) from measured ones, which is worse than guessing no change. SrRuO₃'s screening length on BaTiO₃ is 2.1 and 3.4 times two measured ones. An electrode twice as thick moved two stacks' changes by 0.05 eV (14 and 10%). Faces of nearly the same energy can have very different barriers, and the search can miss a lower one. Between HfO₂, Hf₀.₅Zr₀.₅O₂ and ZrO₂ on one electrode, beyond the usual shift between those films, 30% of the barriers differed by over 0.25 eV (14% of their mean), and the worst by 2.5 eV, which can reverse the change on switching. So such a difference may come from the face that was found, and not from the film or electrode."], "members": [{"member": "1 O removed for each outermost cation", "r²SCAN+rVV10": 0.039}, {"member": "1/2 O removed for each outermost cation", "r²SCAN+rVV10": 0.013}, {"member": "no change", "r²SCAN+rVV10": -0.026}, {"member": "1/2 O added for each outermost cation", "r²SCAN+rVV10": -0.015}, {"member": "1 O added for each outermost cation", "note": "The film is reconstructed at the face that the polarisation points away from, which can move a barrier by several tenths of an eV."}]}, {"quantity": "the built-in voltage, as the top's electron barrier less the bottom's at no displacement field, in V", "methods_and_checks": ["Each is a shorted, periodic stack at 0 K, relaxed in r²SCAN+rVV10 in VASP from one domain, with interfaces that the learned potential PET-MAD proposed. The other methods are single points on that structure. The electrodes are strained onto the film, by amounts and in cells that can differ between members. An alloy is one ordered arrangement. A stack with an electrode of pure Fe, Co or Ni has collinear spin, and any other has no spin, even if it's magnetic. A barrier is the distance from the Fermi level to the film's band edge, extrapolated to its outermost cations along the straight line of the electrostatic potential at its middle's atoms, whose slope is the field. In a polar (001) fluorite that line is fitted with a tail from each face, which falls to 31% a plane, so its field is the one that the middle would have without the faces' distortions. The four built-in voltages that we checked against measurements were a mean of 1.3 V (about 190%) off, and two had the wrong sign. Faces of nearly the same energy can have very different barriers, and the search can miss a lower one. Between HfO₂, Hf₀.₅Zr₀.₅O₂ and ZrO₂ on one electrode, beyond the usual shift between those films, 30% of the barriers differed by over 0.25 eV (14% of their mean), and the worst by 2.5 eV, which can reverse the change on switching. So such a difference may come from the face that was found, and not from the film or electrode."], "members": [{"member": "1 O removed for each outermost cation", "r²SCAN+rVV10": -0.4, "PBEsol": -0.34, "LDA": -0.33, "RPBE": -0.36, "TASK": -0.51}, {"member": "1/2 O removed for each outermost cation", "r²SCAN+rVV10": -0.26, "PBEsol": -0.24, "LDA": -0.24, "RPBE": -0.24, "TASK": -0.29}, {"member": "1/2 O added for each outermost cation", "r²SCAN+rVV10": 0.43, "PBEsol": 0.38, "LDA": 0.38, "RPBE": 0.4, "TASK": 0.5}, {"member": "1 O added for each outermost cation", "note": "The film is reconstructed at the face that the polarisation points away from, which can move a barrier by several tenths of an eV.", "r²SCAN+rVV10": 0.75, "PBEsol": 0.62, "LDA": 0.63, "RPBE": 0.66, "TASK": 0.88}], "agreement": {"margin": 0.05, "all methods": {"on_each_member's_sign": {"agree": 4, "disagree": 0}, "on_each_pair's_order": {"agree": 6, "disagree": 0}}, "PBEsol against r²SCAN+rVV10": {"on_each_member's_sign": {"agree": 4, "disagree": 0}, "on_each_pair's_order": {"agree": 6, "disagree": 0}, "mean_difference": -0.025, "mean_absolute_difference_as_percent_of_the_mean_size": 14.1, "mean_absolute_difference_in_changes_between_members_as_percent_of_their_mean_size": 15.5}, "LDA against r²SCAN+rVV10": {"on_each_member's_sign": {"agree": 4, "disagree": 0}, "on_each_pair's_order": {"agree": 6, "disagree": 0}, "mean_absolute_difference_as_percent_of_the_mean_size": 14.1, "mean_absolute_difference_in_changes_between_members_as_percent_of_their_mean_size": 15.5}, "RPBE against r²SCAN+rVV10": {"on_each_member's_sign": {"agree": 4, "disagree": 0}, "on_each_pair's_order": {"agree": 6, "disagree": 0}, "mean_difference": -0.015, "mean_absolute_difference_as_percent_of_the_mean_size": 9.8, "mean_absolute_difference_in_changes_between_members_as_percent_of_their_mean_size": 10.6}, "TASK against r²SCAN+rVV10": {"on_each_member's_sign": {"agree": 4, "disagree": 0}, "on_each_pair's_order": {"agree": 6, "disagree": 0}, "mean_difference": 0.015, "mean_absolute_difference_as_percent_of_the_mean_size": 18.5, "mean_absolute_difference_in_changes_between_members_as_percent_of_their_mean_size": 19.8}}}, {"quantity": "the energy polarised upwards less downwards, in J/m²", "methods_and_checks": ["Each is a shorted, periodic stack at 0 K, relaxed in r²SCAN+rVV10 in VASP from one domain, with interfaces that the learned potential PET-MAD proposed. The other methods are single points on that structure. The electrodes are strained onto the film, by amounts and in cells that can differ between members. An alloy is one ordered arrangement. A stack with an electrode of pure Fe, Co or Ni has collinear spin, and any other has no spin, even if it's magnetic. These energies have no measured values to be checked against. Faces of nearly the same energy can have very different barriers, and the search can miss a lower one. Between HfO₂, Hf₀.₅Zr₀.₅O₂ and ZrO₂ on one electrode, beyond the usual shift between those films, 30% of the barriers differed by over 0.25 eV (14% of their mean), and the worst by 2.5 eV, which can reverse the change on switching. So such a difference may come from the face that was found, and not from the film or electrode."], "members": [{"member": "1 O removed for each outermost cation", "r²SCAN+rVV10": 0.28, "PBEsol": 0.28, "LDA": 0.29, "RPBE": 0.24}, {"member": "1/2 O removed for each outermost cation", "r²SCAN+rVV10": -0.12, "PBEsol": -0.11, "LDA": -0.1, "RPBE": -0.17}, {"member": "1/2 O added for each outermost cation", "r²SCAN+rVV10": -0.53, "PBEsol": -0.5, "LDA": -0.51, "RPBE": -0.48}, {"member": "1 O added for each outermost cation", "note": "The film is reconstructed at the face that the polarisation points away from, which can move a barrier by several tenths of an eV.", "r²SCAN+rVV10": -0.62, "PBEsol": -0.48, "LDA": -0.49, "RPBE": -0.52}], "agreement": {"all methods": {"on_each_member's_sign": {"agree": 4, "disagree": 0}, "on_each_pair's_order": {"agree": 5, "disagree": 0}}, "PBEsol against r²SCAN+rVV10": {"on_each_member's_sign": {"agree": 4, "disagree": 0}, "on_each_pair's_order": {"agree": 5, "disagree": 0}, "mean_difference": 0.045, "mean_absolute_difference_as_percent_of_the_mean_size": 11.6, "mean_absolute_difference_in_changes_between_members_as_percent_of_their_mean_size": 14.1}, "LDA against r²SCAN+rVV10": {"on_each_member's_sign": {"agree": 4, "disagree": 0}, "on_each_pair's_order": {"agree": 5, "disagree": 0}, "mean_difference": 0.045, "mean_absolute_difference_as_percent_of_the_mean_size": 11.6, "mean_absolute_difference_in_changes_between_members_as_percent_of_their_mean_size": 11.6}, "RPBE against r²SCAN+rVV10": {"on_each_member's_sign": {"agree": 4, "disagree": 0}, "on_each_pair's_order": {"agree": 6, "disagree": 0}, "mean_difference": 0.015, "mean_absolute_difference_as_percent_of_the_mean_size": 15.5, "mean_absolute_difference_in_changes_between_members_as_percent_of_their_mean_size": 17.4}}}, {"quantity": "the energy of the change, with the film polarised upwards, in eV for each atom or OH added, removed or replaced, against the gases' molecules", "methods_and_checks": ["Each is a shorted, periodic stack at 0 K, relaxed in r²SCAN+rVV10 in VASP from one domain, with interfaces that the learned potential PET-MAD proposed. The other methods are single points on that structure. The electrodes are strained onto the film, by amounts and in cells that can differ between members. An alloy is one ordered arrangement. A stack with an electrode of pure Fe, Co or Ni has collinear spin, and any other has no spin, even if it's magnetic. These energies have no measured values to be checked against. Faces of nearly the same energy can have very different barriers, and the search can miss a lower one. Between HfO₂, Hf₀.₅Zr₀.₅O₂ and ZrO₂ on one electrode, beyond the usual shift between those films, 30% of the barriers differed by over 0.25 eV (14% of their mean), and the worst by 2.5 eV, which can reverse the change on switching. So such a difference may come from the face that was found, and not from the film or electrode."], "members": [{"member": "1 O removed for each outermost cation", "r²SCAN+rVV10": 4.46, "PBEsol": 4.09, "LDA": 4.55, "RPBE": 3.57}, {"member": "1/2 O removed for each outermost cation", "r²SCAN+rVV10": 3.9, "PBEsol": 3.56, "LDA": 4.0, "RPBE": 3.1}, {"member": "1/2 O added for each outermost cation", "r²SCAN+rVV10": -3.37, "PBEsol": -3.1, "LDA": -3.51, "RPBE": -2.63}, {"member": "1 O added for each outermost cation", "note": "The film is reconstructed at the face that the polarisation points away from, which can move a barrier by several tenths of an eV.", "r²SCAN+rVV10": -2.77, "PBEsol": -2.57, "LDA": -2.96, "RPBE": -2.16}], "agreement": {"margin": 0.05, "all methods": {"on_each_member's_sign": {"agree": 4, "disagree": 0}, "on_each_pair's_order": {"agree": 6, "disagree": 0}}, "PBEsol against r²SCAN+rVV10": {"on_each_member's_sign": {"agree": 4, "disagree": 0}, "on_each_pair's_order": {"agree": 6, "disagree": 0}, "mean_absolute_difference_as_percent_of_the_mean_size": 8.1, "mean_absolute_difference_in_changes_between_members_as_percent_of_their_mean_size": 8.2}, "LDA against r²SCAN+rVV10": {"on_each_member's_sign": {"agree": 4, "disagree": 0}, "on_each_pair's_order": {"agree": 6, "disagree": 0}, "mean_difference": -0.035, "mean_absolute_difference_as_percent_of_the_mean_size": 3.6, "mean_absolute_difference_in_changes_between_members_as_percent_of_their_mean_size": 3.6}, "RPBE against r²SCAN+rVV10": {"on_each_member's_sign": {"agree": 4, "disagree": 0}, "on_each_pair's_order": {"agree": 6, "disagree": 0}, "mean_difference": -0.085, "mean_absolute_difference_as_percent_of_the_mean_size": 21.0, "mean_absolute_difference_in_changes_between_members_as_percent_of_their_mean_size": 20.9}}}, {"quantity": "the energy of the change, with the film polarised downwards, in eV for each atom or OH added, removed or replaced, against the gases' molecules", "methods_and_checks": ["Each is a shorted, periodic stack at 0 K, relaxed in r²SCAN+rVV10 in VASP from one domain, with interfaces that the learned potential PET-MAD proposed. The other methods are single points on that structure. The electrodes are strained onto the film, by amounts and in cells that can differ between members. An alloy is one ordered arrangement. A stack with an electrode of pure Fe, Co or Ni has collinear spin, and any other has no spin, even if it's magnetic. These energies have no measured values to be checked against. Faces of nearly the same energy can have very different barriers, and the search can miss a lower one. Between HfO₂, Hf₀.₅Zr₀.₅O₂ and ZrO₂ on one electrode, beyond the usual shift between those films, 30% of the barriers differed by over 0.25 eV (14% of their mean), and the worst by 2.5 eV, which can reverse the change on switching. So such a difference may come from the face that was found, and not from the film or electrode."], "members": [{"member": "1 O removed for each outermost cation", "r²SCAN+rVV10": 4.26, "PBEsol": 3.89, "LDA": 4.35, "RPBE": 3.4}, {"member": "1/2 O removed for each outermost cation", "r²SCAN+rVV10": 4.08, "PBEsol": 3.72, "LDA": 4.14, "RPBE": 3.33}, {"member": "1/2 O added for each outermost cation", "r²SCAN+rVV10": -2.63, "PBEsol": -2.39, "LDA": -2.79, "RPBE": -1.97}, {"member": "1 O added for each outermost cation", "note": "The film is reconstructed at the face that the polarisation points away from, which can move a barrier by several tenths of an eV.", "r²SCAN+rVV10": -2.33, "PBEsol": -2.23, "LDA": -2.62, "RPBE": -1.8}], "agreement": {"margin": 0.05, "all methods": {"on_each_member's_sign": {"agree": 4, "disagree": 0}, "on_each_pair's_order": {"agree": 6, "disagree": 0}}, "PBEsol against r²SCAN+rVV10": {"on_each_member's_sign": {"agree": 4, "disagree": 0}, "on_each_pair's_order": {"agree": 6, "disagree": 0}, "mean_difference": -0.0975, "mean_absolute_difference_as_percent_of_the_mean_size": 8.0, "mean_absolute_difference_in_changes_between_members_as_percent_of_their_mean_size": 8.5}, "LDA against r²SCAN+rVV10": {"on_each_member's_sign": {"agree": 4, "disagree": 0}, "on_each_pair's_order": {"agree": 6, "disagree": 0}, "mean_difference": -0.075, "mean_absolute_difference_as_percent_of_the_mean_size": 4.5, "mean_absolute_difference_in_changes_between_members_as_percent_of_their_mean_size": 5.0}, "RPBE against r²SCAN+rVV10": {"on_each_member's_sign": {"agree": 4, "disagree": 0}, "on_each_pair's_order": {"agree": 6, "disagree": 0}, "mean_difference": -0.105, "mean_absolute_difference_as_percent_of_the_mean_size": 21.1, "mean_absolute_difference_in_changes_between_members_as_percent_of_their_mean_size": 21.6}}}]}